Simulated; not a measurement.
{"material": "amorphous As₃₂Se₃₉Te₂₉", "nominal_atomic_percent": {"As": 32.0, "Se": 39.0, "Te": 29.0}, "how_its_cells_were_made": "A learned potential (a NEP) cooled 6 melts of about 100 atoms (starting temperature 1200 K) at 0.7 K/ps, under 0.3 GPa, and another, PET-MAD, annealed them. VASP, in r²SCAN+rVV10 without spin, then relaxed each glass's atoms and volume at 0 K. The melts were cooled under a load, which was chosen to bring six trial glasses near their measured densities. So fast a quench leaves more disorder than a real glass has, and the composition may really crystallise or unmix.", "cell": "Number 4 of 6. One cell's values scatter about the glass's.", "atoms_in_the_cell": {"As": 32, "Se": 39, "Te": 29}, "structure": {"method": "A learned potential's quench, last relaxed in r²SCAN+rVV10 by our DFT code.", "cubic_cell_side_angstrom": 14.636, "positions_angstrom": {"As": [[9.46, 12.76, 8.9], [3.46, 5.23, 0.2], [12.44, 12.47, 6.86], [8.41, 1.21, 0.39], [12.55, 6.07, 3.04], [11.34, 14.27, 13.35], [12.42, 1.85, 12.87], [0.44, 4.37, 4.43], [12.74, 8.8, 5.38], [10.23, 3.58, 11.22], [4.22, 0.74, 6.69], [1.36, 2.41, 14.01], [1.29, 10.92, 5.36], [14.0, 4.27, 2.14], [9.66, 7.27, 0.81], [2.16, 2.79, 8.57], [6.87, 8.34, 14.4], [8.41, 10.08, 11.55], [3.78, 7.14, 1.81], [6.12, 3.27, 1.73], [14.4, 9.44, 10.56], [8.93, 13.65, 1.45], [14.14, 11.71, 13.35], [2.2, 5.08, 11.54], [14.15, 1.16, 6.42], [11.63, 9.88, 8.48], [4.23, 2.22, 11.82], [13.43, 5.73, 9.98], [1.54, 10.36, 1.5], [12.81, 9.03, 1.11], [7.06, 6.65, 3.28], [5.74, 14.08, 3.93]], "Se": [[8.45, 1.29, 8.96], [9.13, 14.24, 3.77], [0.54, 5.92, 0.84], [0.27, 1.96, 4.28], [1.95, 1.41, 11.85], [11.42, 13.0, 10.42], [5.35, 0.05, 11.66], [3.11, 6.83, 13.01], [9.28, 10.33, 8.46], [14.46, 4.99, 12.08], [0.39, 9.51, 12.88], [6.69, 11.91, 4.44], [11.22, 14.34, 1.14], [7.67, 7.87, 11.18], [4.42, 2.65, 9.46], [12.3, 11.17, 0.14], [11.12, 5.78, 10.66], [11.59, 10.92, 5.17], [1.48, 7.29, 2.58], [0.01, 9.36, 6.74], [11.66, 7.77, 7.33], [3.48, 13.99, 4.89], [10.3, 13.63, 6.84], [1.19, 12.45, 0.31], [13.64, 13.77, 5.21], [6.82, 8.82, 2.18], [1.49, 0.49, 7.79], [14.63, 10.9, 3.32], [12.92, 5.16, 5.25], [6.55, 0.72, 5.8], [5.99, 1.24, 0.43], [5.9, 5.03, 0.06], [12.01, 9.28, 10.81], [7.73, 7.97, 5.19], [4.71, 6.02, 3.74], [2.7, 11.64, 10.04], [14.1, 1.0, 14.4], [9.56, 3.07, 5.56], [8.36, 10.17, 13.98]], "Te": [[11.79, 7.33, 14.0], [5.99, 11.4, 10.89], [5.71, 8.67, 9.39], [3.43, 3.31, 6.31], [6.22, 12.83, 8.49], [9.2, 4.42, 13.6], [7.85, 6.17, 7.07], [13.6, 3.7, 8.33], [3.48, 13.47, 13.0], [7.89, 3.56, 9.99], [3.17, 9.19, 4.7], [10.07, 5.36, 2.67], [10.03, 2.07, 3.29], [11.01, 2.32, 8.49], [5.26, 12.15, 0.0], [3.84, 11.06, 2.63], [10.51, 9.24, 2.37], [2.67, 1.0, 1.19], [4.79, 6.16, 8.43], [4.62, 9.62, 13.6], [7.07, 3.83, 5.86], [0.19, 11.97, 9.77], [8.84, 0.07, 12.7], [3.64, 3.08, 2.69], [12.78, 0.34, 9.51], [5.5, 10.89, 6.56], [11.51, 3.41, 0.15], [2.09, 6.42, 9.3], [3.18, 9.81, 8.31]]}}, "density": {"method": "The volume that VASP's r²SCAN+rVV10 gave after the learned potential's quench.", "known_error": "It was about 4% under the measured density in 32 chalcogenide glasses and films.", "g_per_cm3": 4.86}, "thermal_conductivity": {"method": "Calculated by the harmonic theory of Allen and Feldman, in r²SCAN+rVV10 without spin, by our plane-wave PAW DFT code. That relaxed the cell's atoms again at its volume, to 0.003 eV/Å, and found its force constants by perturbation theory, at 300 eV and Γ. They were interpolated to 4×4×4 wavevectors. The long-ranged forces of the Born charges are left out in this cell, where the filled and empty levels at that k-point, which may be a defect's, lie within 0.5 eV, and the levels there are smeared by 0.05 eV. A mode's diffusivity sums its couplings to the others by the heat flux, and we gave that sum's delta function a Gaussian's standard deviation of 0.33 meV, which is four spacings of the lower half of the modes. The modes have Bose–Einstein statistics, and the structure is frozen at every temperature. Anharmonicity, the long free paths of sound waves, any electrons' heat and a film's interfaces are left out.", "known_error": "It usually reads low, and it failed its check on changes. For about 35 chalcogenide glasses and films at room temperature, it gave a median of about 0.75 of the measured value, and 0.6 to 1.15 for eight in ten. Most bulk selenides read about 0.7, as did Ge₂Sb₂Te₅, the best-measured film, while one laboratory's films and two Te-rich glasses mostly read high. It followed the changes among bulk Ge–Ga–Se glasses, but among like tellurides it did worse than assuming none. Other temperatures are unchecked, and many such glasses soften or crystallise below 600 K.", "cautions": ["Some of these results are doubtful; see the notes after them."], "at_300_k_w_per_m_k": 0.133, "along_x_y_and_z_at_300_k_w_per_m_k": [0.143, 0.12, 0.134], "by_temperature_w_per_m_k": {"100 K": 0.123, "150 K": 0.129, "200 K": 0.131, "250 K": 0.132, "300 K": 0.133, "400 K": 0.133, "500 K": 0.134, "600 K": 0.134}, "notes_on_the_results": {"cautions": ["In this cell, some interpolated modes away from Γ are imaginary, and are left out.", "In this cell, halving or doubling the Gaussian changes the value at 300 K by 11%.", "In this cell, halving or doubling the Gaussian changes the value at 100 K by 13%."]}}, "run_times": ["r²SCAN+rVV10 relaxation, perturbation theory and Allen–Feldman sums in our DFT code (100 atoms): 967 s on 16 vCPUs (AMD EPYC)."]}